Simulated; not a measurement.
{"formula": "CsAgSrCl4", "space_group": "P2_1/m", "property": "refractive index and optical absorption", "method": {"name": "r²SCAN+rVV10 by independent particles, moved to HSE06's gap, without excitons, local fields, phonons or spin–orbit coupling", "program": "dft", "known_error": "In our tests on 54 crystals with direct gaps over 1.2 eV, it missed the refractive index measured below the gap by 3% on average, while Abbe numbers were about a quarter too high, and absorption near the edge was often only half the measured."}, "notes": ["The onsets rest on HSE06's gap, which is too narrow in such halides, and leave out excitons, which lower a real edge and so take back part of that error. In our tests on five, that gap lay from 1.5 eV under the measured edge of absorption to 0.3 above it.", "The remaining notes are on the crystal's structure and ground state.", "r²SCAN+rVV10 puts Cu's and Ag's filled d levels too high, so such a compound's gap is typically 1 to 2 eV too narrow, and can close."], "values": {"refractive_index_at_long_wavelengths": 1.72, "electronic_permittivity": 2.96, "refractive_index_at_589_nm": 1.74, "refractive_index_at_589_nm_by_polarisation": {"along b": 1.72, "at 49° from a": 1.75, "at 28° from c": 1.77}, "birefringence_at_long_wavelengths": 0.044, "birefringence_at_589_nm": 0.047, "abbe_number": 42, "onset_of_direct_absorption_at_1_per_μm_eV": 5.09, "onset_above_band_gap_eV": 0.36, "onset_of_direct_absorption_at_10_per_μm_eV": 6.33, "direct_absorption_at_589_nm_per_μm": 0, "efficiency_of_an_ideal_solar_cell_0.5_μm_thick_by_direct_absorption_percent": 0.0}, "structure": {"cell": {"a": 6.923, "b": 6.912, "c": 9.413, "beta": 110.76}, "sites": [["Cs", "2e", 0.2693, 0.25, 0.4464], ["Ag", "2e", 0.7319, 0.25, 0.8101], ["Sr", "2e", 0.2705, 0.25, 0.946], ["Cl", "2e", 0.9337, 0.25, 0.6406], ["Cl", "2e", 0.9639, 0.25, 0.0892], ["Cl", "4f", 0.4634, 0.5134, 0.7938]], "relaxed_in": "r²SCAN+rVV10", "starting_structure": "a calculated one from the Alexandria database"}, "ground_state": {"method": "r²SCAN+rVV10", "program": "dft", "energy_above_hull_meV_per_atom": 60, "magnetic_order": "none"}, "notes_on_the_results": {"notes": ["Every transition is moved up by 0.92 eV, which makes the least direct gap 4.80 eV, as in HSE06. The band gap in HSE06 is 4.73 eV, and without phonons nothing is absorbed between the two.", "The transition across r²SCAN+rVV10's least direct gap, at Γ, is forbidden or nearly so: its Kane energy 2|p|²/m is under 0.01 eV. The first transition at that point whose mean Kane energy is 1 eV or more lies 2.54 eV higher.", "Some polarisation reaches 1 per μm at 4.88 eV, and at 5.30 eV all of them do, a spread of 0.42 eV. The first polarisation lies along b and the last nearly perpendicular to the bc plane, 90° apart.", "Up to 12 eV, the mean ε₂, smoothed by 0.1 eV, has a peak of 4.5 at 9.2 eV."]}, "run_times": {"this_property": ["HSE06 single point with band energies (14 atoms, 18 k-points, bands at 6 k-points): 14 s on 16 vCPUs (Intel Xeon).", "r²SCAN+rVV10 single point with independent-particle optics (14 atoms, 36 k-points, 150 bands, k·p interpolation between the k-points): 99 s on 4 vCPUs (Intel Xeon).", "r²SCAN+rVV10 single point with independent-particle optics (14 atoms, 36 k-points, 1 k-point for the optics, 46 empty bands): 53 s on 4 vCPUs (Intel Xeon).", "Together these used 14 vCPU-minutes."]}}